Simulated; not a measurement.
{"formula": "MoS2", "space_group": "P6_3/mmc", "property": "point defect", "of": {"defect": "interstitial Cu"}, "method": {"name": "r²SCAN+rVV10 supercell at one k-point, searched from several starting structures in PBEsol, corrected for its size, and set against HSE06's band edges, with the energies of the states that are stable or nearly so from a larger supercell of 114 atoms", "program": "VASP 6.6.1, with our DFT code for the band edges and the permittivity, and pydefect 0.10.1 for the correction", "known_error": "Twenty-nine levels of Ti to Cu, nearly all in tetrahedral semiconductors, were 0.2 eV from measured ones on average, but both in gaps of over 3.5 eV were 0.8 too high; formation energies were 0.5 eV off for Schottky and Frenkel pairs, nearly all in halides, and a like calculation of neutral oxygen vacancies was 0.8 eV off; those tests had no larger supercell."}, "notes": ["Charges from +3 to −1 were calculated, in a supercell of 54 atoms whose images lie 9.5 Å apart. There, at one mean-value k-point, away from Γ, VASP relaxed 13 defect structures with PBEsol, and then, with r²SCAN+rVV10, the best at each charge that the defect held. A relaxation stops, often at its first step in the second functional, once it is predicted to gain under 4 meV more in the first or 8 meV in the second, and that gain is counted. One that runs out of steps may have up to 50 meV left. The size correction (after Kumagai and Oba) uses a static permittivity of 5.8 to 14.8 by axis.", "Where Cu has a partly filled d or f shell, its levels are less sure, since r²SCAN misplaces such a shell.", "Only its likeliest places were calculated, so a lower one may have been missed. Only the nearest neighbours are listed, so longer bonds may be left out."], "caution": "The crystal's structure or ground state is in some doubt; see the notes after the results.", "structure": {"cell": {"a": 3.173, "c": 12.435}, "sites": [["Mo", "2c", "1/3", "2/3", 0.25], ["S", "4f", "1/3", "2/3", 0.6249]], "relaxed_in": "r²SCAN+rVV10", "starting_structure": "a measured one from the Crystallography Open Database"}, "values": {"host_band_gap_eV": 1.47, "stable_charges": [1, 0], "transition_levels": [{"charges": "+1/0", "above_valence_band_eV": 1.38, "below_conduction_band_eV": 0.09, "kind": "shallow donor"}], "formation_energy_with_fermi_level_at_valence_band_top_eV": {"+1": 0.16, "0": 1.54, "-1": 3.24}, "formation_energy_with_fermi_level_in_mid_gap_eV": 0.89, "growth_for_these_energies": {"favours_the_defect": "most", "chemical_potentials_from_elements_at_0_K_eV": {"Cu": 0.0}, "in_equilibrium_with": ["elemental Cu"]}}, "ground_state": {"method": "r²SCAN+rVV10", "program": "our DFT code", "energy_above_hull_meV_per_atom": 0, "magnetic_order": "none"}, "notes_on_the_results": {"notes": ["Aligned by the mean electrostatic potential, HSE06's valence-band top lies 0.28 eV below r²SCAN+rVV10's, and its conduction-band bottom 0.18 eV above r²SCAN+rVV10's, whose gap is 1.02 eV with the supercell's settings. Unless it is said below, a deep level stays put while those edges move, so its depth changes by that edge's shift.", "With r²SCAN+rVV10, VASP also relaxed the states that are stable or nearly so in a larger supercell, of 114 atoms whose images lie 13.8 Å apart, and corrected them likewise. That changed their energies by +0.05 eV at +1, −0.08 eV at 0 and −0.01 eV at −1. The results include those changes, while the structures and any other state's energy are the first cell's. Counting from the valence-band top, the first cell alone gave (+1/0) shallow, about 0.09 eV from the conduction-band bottom by a hydrogen-like model.", "The level (+1/0) is shallow: no deeper state of its electron was found by a search that began in PBEsol, and a hydrogen-like model with a calculated band mass of 0.78 free-electron masses binds it by roughly 0.09 eV. No negative state was found to be stable in the gap (though the crossing (+1/−1) lies only 0.07 eV inside the conduction band).", "At a charge of +1, it has 4 S at 2.12 to 2.25 Å.", "At a charge of −1 it or the atoms near it can rearrange, but the best such structure that was found misses being stable by 0.23 eV where it comes nearest: it has 6 S at 2.39 to 2.43 Å.", "The functionals r²SCAN+rVV10 and HSE06 agree that this defect can turn positive (a donor level), and that it is stable at a charge of +1 and 0. A level counts here however deep it is, and needn't dope the crystal. The one level that can be compared is (+1/0): r²SCAN+rVV10 and HSE06 put it 94% and 89% of the way up their gaps, and differ by 5% of the gap. In r²SCAN+rVV10 it is taken as shallow, with a hydrogen-like model's depth. These results aren't independent: the hybrid starts from r²SCAN+rVV10's structures and spins and tries no other charge, and r²SCAN+rVV10 takes HSE06's band edges. The defect wasn't calculated in DD-RSH-CAM.", "Across a series of dopants between the atoms in this crystal, r²SCAN+rVV10 and HSE06 mostly agree on the trend of the levels that both give as values. Among 18 dopants, 64 pairs of those levels have the same charges and lie at least 5% of the gap apart in some functional, and both put 55 of these pairs in the same order. That leaves out any level that one of them doesn't settle, on which they may agree less. On whether a dopant can turn positive, negative, both or neither anywhere in the gap, they agree for 22 of the 23 whose stable charges both give. DD-RSH-CAM has too few of those levels to be compared.", "The remaining notes are on the crystal's structure and ground state.", "At its size, the gap in r²SCAN+rVV10 is typically 20 to 40% too narrow, by our tests, and can be under half the real one."]}, "run_times": {"this_property": ["Our DFT code, r²SCAN single point, 2 runs (6 atoms): 4 s (98 k-points) and 9 s (432 k-points) on 4 vCPUs (Intel Xeon).", "Our DFT code, r²SCAN single point with band energies, 4 runs (6 atoms): from 7 s (98 k-points, bands at 8 k-points) to 11 s (98 k-points, bands at 79 k-points) on 4 vCPUs (Intel Xeon), summing to 34 s.", "Our DFT code, HSE06 single point with band energies (6 atoms, 243 k-points, bands at 4 k-points): 47 s on 16 vCPUs (Intel Xeon).", "Our DFT code, r²SCAN DFPT Γ-point phonons, permittivity and Born charges with their ground state (6 atoms, 243 k-points, further k-points of its own for the field's response): 12 s on 16 vCPUs (Intel Xeon).", "pydefect, finite-size charge corrections, 19 runs: 2 to 4 s each on 4 vCPUs, summing to 44 s.", "Its runs, timed or not, include those on the perfect crystal, and any on an element, but not those behind its hull of competing phases."]}}